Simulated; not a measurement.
{"formula": "K2MnF5·H2O", "space_group": "P2_1/m", "property": "magnetic ordering temperature, exchange couplings and magnons", "method": {"name": "r²SCAN+U (U = 1.7 eV on Mn) fit to collinear orders' energies, with a classical Monte Carlo", "program": "The DFT code and UppASD 6.0.2", "known_error": "On oxides and fluorides with a U it was mostly too low, and came within a quarter of the measured ordering temperature for 7 of 9 in our first test but only 1 of 11 in a second, where it gave 0.1 to 2 times the measured one, and it was far too high for a ferromagnetic iodide."}, "notes": ["These values belong to the calculated collinear order, which may well not be the real one, and another order would have others.", "The couplings are from the energies of collinear orders, with the relaxed crystal held. 17 runs were made, in cells of up to 44 atoms. The k-meshes have 16 to 36 points.", "The model leaves out anisotropy, which can hold a collinear order against a small gain.", "The Curie–Weiss temperature is much rougher than an ordering temperature, and can have the wrong sign where couplings compete.", "A coupling's neighbours are the number of such pairs that an atom of its first site has, on average.", "With the same couplings, quantum spins S would have mean-field and Curie–Weiss temperatures (S + 1)/S times as large as these classical ones.", "With a U the couplings and magnons may still be too strong. Classical spins order too low, which can hide that in the temperature.", "The remaining notes are on the crystal's structure and ground state.", "In our tests on five chlorides and bromides, the gap in r²SCAN with a U was up to 1.5 eV too narrow. We have tested no fluoride, whose gap may be several eV too narrow.", "r²SCAN+U can choose the wrong magnetic order, or give one to a crystal that really has none."], "caution": "Some of these results are doubtful; see the notes after them.", "values": {"neel_temperature_K": null, "mean_field_temperature_K": 142, "curie_weiss_temperature_K": -143, "model_keeps_the_order": false, "magnon_bandwidth_meV": null, "mean_spins_with_what_they_induce_μB": {"Mn": 4.0}, "chief_couplings": [{"pair": "Mn–Mn", "distance_Å": 4.13, "neighbours": 2, "spins": "opposed", "J_meV": -18.4}, {"pair": "Mn–Mn", "distance_Å": 5.87, "neighbours": 2, "spins": "parallel", "J_meV": 0.01}, {"pair": "Mn–Mn", "distance_Å": 6.1, "neighbours": 2, "spins": "parallel", "J_meV": -0.01}, {"pair": "Mn–Mn", "distance_Å": 7.18, "neighbours": 4, "spins": "opposed", "J_meV": 0.0}, {"pair": "Mn–Mn", "distance_Å": 7.37, "neighbours": 4, "spins": "opposed", "J_meV": 0.0}, {"pair": "Mn–Mn", "distance_Å": 7.94, "neighbours": 2, "spins": "parallel", "J_meV": 0.0}, {"pair": "Mn–Mn", "distance_Å": 8.25, "neighbours": 2, "spins": "parallel", "J_meV": -0.11}]}, "measured": ["Measured: Curie-Weiss temperature -295 K (magnetic susceptibility).", "Measured: Curie-Weiss temperature -295 K (Curie-Weiss fit, high-temperature region, magnetic susceptibility)."], "structure": {"cell": {"a": 5.87, "b": 8.254, "c": 6.102, "beta": 96.93}, "sites": [["K", "2e", 0.0853, 0.25, 0.5269], ["K", "2e", 0.4993, 0.25, 0.1023], ["Mn", "2a", 0, 0, 0], ["O", "2e", 0.5661, 0.25, 0.5533], ["H", "4f", 0.3663, 0.6551, 0.3691], ["F", "2e", 0.946, 0.25, 1.0171], ["F", "4f", 0.2016, 0.0112, 0.2639], ["F", "4f", 0.2436, 0.0329, 0.8394]], "relaxed_in": "r²SCAN+U (U = 1.7 eV on Mn)", "starting_structure": "a measured one from the Crystallography Open Database"}, "ground_state": {"method": "r²SCAN+U", "program": "dft", "energy_above_hull_meV_per_atom": 0, "magnetic_order": "antiferromagnetic"}, "notes_on_the_results": {"notes": ["They are fitted to E = −Σ J e·e over pairs of unit vectors, so a positive J favours parallel spins. There are 7 couplings, out to 8.3 Å, which take in those of longer bonds. The fit misses the energies by 0.00 meV per spin, where those energies span 37 meV per spin.", "All of one atom's couplings add up to: Mn +36.5 meV. In such a sum each counts as positive where it favours this order. In the model, parallel spins lie 37 meV per spin above this order, with the structure held.", "Cooled in UppASD, the model ends in a spiral or canted state, 0.02 meV per spin below this order. That gain is 0.1% of the cooled state's energy. In that state the Mn–Mn pairs at 6.10 Å that are parallel in this order have a mean cosine of −0.96, and the Mn–Mn pairs at 7.94 Å that are parallel in this order have a mean cosine of −0.88.", "In a classical Monte Carlo (UppASD) the cooled state orders at 7.7 K, against 142 K in mean field. Since that state isn't the collinear order that was calculated, only the mean-field figure, which is nearly the same for both, is given as a value. Its couplings of over a twentieth of the strongest join the spins only into chains. The Monte Carlo's figure then rests on what little holds the order together, and on the shape of the sample that was simulated, so it isn't given as a value. Whether and where the real crystal orders would also depend on quantum fluctuations and on the anisotropy, which is left out."]}, "run_times": {"this_property": ["r²SCAN+U single point, 16 runs (spin-polarised): from 11 s (22 atoms, 36 k-points) to 24 s (44 atoms, 16 k-points) on 16 vCPUs (AMD EPYC), summing to 4.5 min.", "r²SCAN+U single point (22 atoms, 36 k-points, spin-polarised): 23 s on 4 vCPUs (AMD EPYC).", "UppASD, classical Heisenberg Monte Carlo temperature scan with the model's ground state and spin waves (2 spins and 18 couplings per cell, supercells of some thousands of spins): 22 s on 16 vCPUs (Intel Xeon).", "Together these used 79 vCPU-minutes."]}}